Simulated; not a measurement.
{"material": "amorphous Si₆₉Al₁₃Zr₁₂B₆ oxynitride with 39% N", "family": "silicate glasses and oxynitrides", "design": {"base": "Si", "second": "Zr", "second_percent": 12, "third": "Al", "third_percent": 13, "fourth": "B", "fourth_percent": 6, "nitrogen": 39}, "nominal_atomic_percent": {"Al": 5.01, "B": 2.31, "N": 23.97, "O": 37.49, "Si": 26.6, "Zr": 4.63}, "method": "One cell of this glass, which learned potentials quenched from the melt and DFT then relaxed. One cell's values scatter about the glass's. Springs kept the hot anions from pairing. So fast a quench leaves more disorder than a real glass has, and the composition may really crystallise or unmix. VASP then calculated the cells in r²SCAN+rVV10 at one k-point, without spin. A cell counts as relaxed if no force is over 0.15 eV/Å. A learned potential proposes how the ions follow a strain or a field, and directions in which it slides are pinned. That can leave one cell's modulus a fifth too high. The moduli are Voigt's averages, an upper bound. Neighbours are counted within 1.32 times the cation's usual distance to its three nearest anions, and their means are over the cations. The mean bond length averages each kind of bond's median. The formation energy is from the elements' crystals and molecules, whose runs had their own cutoff and k-meshes, with no correction. The electrons' responses are plain r²SCAN's. The spectrum is of independent electrons on a finer mesh, with the empty bands raised by HSE06's shift. Tauc's line is fitted where α is 30,000 to 200,000 per cm, and no gap is given where it ends well below the cells' lowest transitions. The index is at 633 nm, from ε∞ in a finite field, with that spectrum's dispersion.", "check_against_measurements": {"summary": "Against measurements on dense films and bulk glasses of oxides and oxynitrides, this method's mean error, and its root-mean-square error in a change, were: density 1% low and 5% (45 cases); Young's modulus 18% low and 21% (29 cases); index 1% high and 3% (34 cases); dielectric constant κ 3% low and 37% (76 cases); Tauc gap 13% low and 23% (31 cases, and 1 with no value). Over amorphous materials of all sorts, they were 1% high and 2% for 50 bond lengths, and 1% high and 13% for 53 coordination numbers. No formation energy or thermal conductivity was compared.", "properties": {"density": {"bar": "met", "least_change_taken_as_resolved": "12%"}, "Young's modulus": {"bar": "missed, with an error in a change of 21% (23% among films), against a bar of 11% and 64% for predicting no change", "least_change_taken_as_resolved": "26%"}, "refractive index": {"bar": "missed, with an error in a change of 4.1% among films, against a bar of 3.5% and 19% for predicting no change", "least_change_taken_as_resolved": "7%"}, "dielectric constant κ": {"bar": "missed, with an error in a change of 37% (45% among films), against a bar of 15% and 90% for predicting no change", "least_change_taken_as_resolved": "45%"}, "Tauc gap": {"bar": "missed, with an error in a change of 23%, against a bar of 9% and 39% for predicting no change", "least_change_taken_as_resolved": "26%"}, "mean bond length": {"bar": "missed, with an error in a change of 2.7% among films, against a bar of 2% and 22% for predicting no change", "least_change_taken_as_resolved": "4%"}, "mean coordination number": {"bar": "missed, with an error in a change of 13% (15% among films), against a bar of 10% and 69% for predicting no change", "least_change_taken_as_resolved": "17%"}}}, "atoms_in_the_cell": {"Al": 5, "B": 2, "N": 25, "O": 39, "Si": 28, "Zr": 5}, "density_g_per_cm3": 2.942, "youngs_modulus_gpa": 115.614, "mean_coordination": 4.225, "mean_bond_length_angstrom": 1.778, "formation_energy_ev_per_atom": -2.198, "static_dielectric_constant": 7.149, "refractive_index": 1.793, "tauc_gap_ev": 4.371, "bulk_modulus_gpa": 83.286, "shear_modulus_gpa": 45.566, "electronic_dielectric_constant": 3.134, "hse06_gap_between_levels_at_gamma_ev": 4.15, "failures": [], "structure_from_the_learned_potential": {"cubic_cell_side_angstrom": 11.053, "positions_angstrom": {"Al": [[8.612, 3.05, 5.696], [8.976, 6.283, 5.813], [10.4, 4.956, 7.704], [8.477, 8.715, 0.632], [4.601, 4.849, 6.243]], "B": [[0.026, 8.402, 1.705], [3.478, 5.588, 1.638]], "N": [[10.092, 3.399, 4.581], [8.873, 1.542, 6.89], [1.023, 10.833, 9.461], [4.658, 1.816, 3.202], [8.784, 4.566, 6.807], [1.04, 9.102, 0.888], [4.871, 5.867, 4.725], [8.721, 1.794, 10.22], [4.681, 10.472, 1.618], [5.758, 10.682, 10.206], [2.057, 8.711, 7.969], [3.18, 4.623, 7.347], [6.098, 3.815, 3.439], [10.859, 0.74, 5.167], [1.529, 5.3, 9.726], [6.058, 5.741, 10.895], [10.587, 10.18, 7.072], [5.726, 2.9, 0.542], [6.885, 2.11, 5.458], [10.488, 0.511, 0.752], [7.378, 0.51, 0.931], [4.078, 4.416, 1.55], [6.788, 8.839, 1.338], [2.708, 10.454, 3.252], [2.417, 7.721, 4.259]], "O": [[7.145, 10.428, 6.0], [2.953, 6.715, 1.476], [8.274, 7.913, 6.309], [3.387, 8.749, 10.773], [2.816, 10.075, 5.872], [1.438, 5.202, 3.945], [10.882, 8.457, 9.22], [7.742, 6.091, 8.758], [10.018, 6.654, 7.506], [2.94, 1.32, 7.853], [9.184, 9.677, 4.64], [9.769, 8.647, 1.742], [0.323, 3.281, 0.547], [1.649, 2.6, 9.607], [4.683, 8.145, 3.224], [0.609, 4.447, 6.609], [1.466, 2.894, 4.888], [3.594, 6.684, 9.064], [4.353, 3.119, 5.583], [6.483, 0.68, 8.024], [4.632, 9.787, 7.874], [8.635, 4.686, 10.887], [0.584, 9.243, 4.555], [0.507, 1.72, 7.599], [7.183, 9.094, 8.46], [8.885, 9.961, 10.483], [0.456, 7.323, 2.493], [7.507, 3.52, 8.917], [0.523, 1.914, 2.764], [6.944, 8.576, 4.118], [4.231, 7.975, 6.129], [10.645, 6.233, 4.895], [10.351, 3.898, 9.216], [6.517, 6.449, 2.601], [7.723, 5.66, 4.718], [8.49, 7.315, 10.602], [4.084, 4.158, 9.819], [6.035, 4.827, 7.145], [1.808, 0.847, 0.722]], "Si": [[6.165, 10.346, 0.782], [5.103, 4.434, 0.001], [5.177, 3.158, 2.138], [4.077, 7.337, 4.623], [3.107, 5.144, 8.951], [7.595, 5.917, 10.47], [0.97, 6.777, 3.901], [0.614, 9.561, 8.299], [3.997, 0.331, 2.774], [8.904, 0.41, 0.149], [0.501, 1.77, 1.193], [7.431, 4.758, 7.818], [5.552, 2.6, 4.547], [6.36, 5.46, 3.894], [2.196, 9.47, 4.502], [3.445, 9.1, 7.049], [10.558, 10.142, 5.288], [7.822, 9.136, 5.313], [6.305, 8.047, 2.729], [8.853, 3.396, 9.918], [0.793, 10.655, 0.16], [7.324, 0.899, 6.593], [0.312, 4.521, 4.979], [1.615, 1.224, 8.768], [5.997, 10.185, 8.635], [0.13, 2.125, 4.281], [10.383, 0.884, 6.848], [0.784, 3.865, 10.136]], "Zr": [[8.882, 8.037, 8.565], [2.495, 2.899, 6.641], [3.171, 8.882, 1.635], [2.069, 7.645, 9.824], [6.575, 1.566, 10.25]]}}, "structure_relaxed_by_dft": {"cubic_cell_side_angstrom": 11.023, "positions_angstrom": {"Al": [[8.587, 3.046, 5.675], [8.959, 6.277, 5.808], [10.386, 4.959, 7.686], [8.459, 8.69, 0.644], [4.586, 4.843, 6.223]], "B": [[0.03, 8.373, 1.7], [3.439, 5.555, 1.635]], "N": [[10.066, 3.373, 4.564], [8.847, 1.54, 6.88], [1.002, 10.801, 9.425], [4.644, 1.811, 3.193], [8.768, 4.554, 6.798], [1.039, 9.061, 0.869], [4.869, 5.847, 4.7], [8.727, 1.794, 10.212], [4.663, 10.45, 1.626], [5.738, 10.681, 10.186], [2.047, 8.666, 7.94], [3.16, 4.637, 7.316], [6.093, 3.802, 3.42], [10.831, 0.713, 5.143], [1.531, 5.309, 9.69], [6.02, 5.753, 10.889], [10.537, 10.13, 7.048], [5.723, 2.902, 0.536], [6.868, 2.118, 5.447], [10.469, 0.502, 0.78], [7.356, 0.528, 0.941], [4.057, 4.392, 1.548], [6.765, 8.825, 1.334], [2.674, 10.418, 3.243], [2.409, 7.686, 4.256]], "O": [[7.101, 10.407, 5.982], [2.922, 6.684, 1.435], [8.247, 7.9, 6.298], [3.395, 8.755, 10.738], [2.789, 10.052, 5.857], [1.441, 5.182, 3.923], [10.859, 8.417, 9.216], [7.72, 6.068, 8.745], [9.996, 6.651, 7.482], [2.956, 1.3, 7.829], [9.132, 9.65, 4.605], [9.745, 8.635, 1.758], [0.349, 3.268, 0.538], [1.652, 2.621, 9.527], [4.656, 8.101, 3.189], [0.616, 4.431, 6.593], [1.463, 2.878, 4.881], [3.608, 6.684, 9.056], [4.332, 3.119, 5.565], [6.458, 0.692, 8.008], [4.613, 9.78, 7.846], [8.597, 4.676, 10.879], [0.565, 9.174, 4.545], [0.522, 1.695, 7.554], [7.165, 9.09, 8.43], [8.87, 9.937, 10.466], [0.463, 7.287, 2.476], [7.487, 3.502, 8.906], [0.579, 1.919, 2.756], [6.877, 8.544, 4.125], [4.229, 7.963, 6.103], [10.621, 6.219, 4.884], [10.324, 3.905, 9.197], [6.522, 6.427, 2.586], [7.716, 5.646, 4.713], [8.47, 7.296, 10.585], [4.068, 4.146, 9.787], [6.015, 4.806, 7.132], [1.823, 0.84, 0.691]], "Si": [[6.142, 10.336, 0.79], [5.087, 4.427, 11.02], [5.166, 3.146, 2.128], [4.072, 7.308, 4.605], [3.111, 5.148, 8.917], [7.558, 5.911, 10.457], [0.957, 6.758, 3.899], [0.607, 9.516, 8.269], [3.958, 0.331, 2.771], [8.882, 0.414, 0.174], [0.522, 1.758, 1.19], [7.415, 4.737, 7.798], [5.535, 2.602, 4.534], [6.36, 5.442, 3.879], [2.177, 9.432, 4.491], [3.43, 9.074, 7.031], [10.511, 10.09, 5.262], [7.778, 9.113, 5.298], [6.283, 8.021, 2.713], [8.839, 3.392, 9.91], [0.788, 10.615, 0.148], [7.298, 0.907, 6.574], [0.327, 4.483, 4.955], [1.625, 1.207, 8.739], [5.968, 10.17, 8.622], [0.131, 2.098, 4.262], [10.347, 0.868, 6.823], [0.794, 3.871, 10.103]], "Zr": [[8.854, 8.022, 8.55], [2.476, 2.895, 6.641], [3.166, 8.844, 1.618], [2.061, 7.622, 9.812], [6.576, 1.591, 10.199]]}}, "run_times": ["melt and quench on the learned potential PET-MAD-S 1.6 (with VASP's single points, to correct its pressure), 6 runs (96 to 104 atoms): 5,378 to 7,212 s each on 4 vCPUs (AMD EPYC).", "r²SCAN+rVV10 relaxation in VASP, 6 runs (96 to 104 atoms): 234 to 407 s each on 16 vCPUs (AMD EPYC, Intel Xeon).", "r²SCAN response to a field in VASP, 4 runs (96 to 104 atoms): 1,130 to 2,031 s each on 16 vCPUs (AMD EPYC, Intel Xeon).", "r²SCAN+rVV10 force constants in VASP, 4 runs (96 to 104 atoms): 490 to 779 s each on 16 vCPUs (AMD EPYC, Intel Xeon).", "r²SCAN+rVV10 elastic constants in VASP, 6 runs (96 to 104 atoms): 561 to 975 s each on 16 vCPUs (AMD EPYC, Intel Xeon).", "HSE06 levels in VASP, 4 runs (96 to 104 atoms): 82 to 185 s each on 16 vCPUs (AMD EPYC, Intel Xeon).", "r²SCAN optical spectrum in VASP, 4 runs (96 to 104 atoms): 423 to 619 s each on 16 vCPUs (AMD EPYC, Intel Xeon)."]}